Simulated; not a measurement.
{"formula": "CaMnGe2O6", "space_group": "C2/c", "property": "phonon spectrum", "method": {"name": "harmonic phonons by finite displacements in r²SCAN+U", "program": "The DFT code for the forces and phonopy 4.13 for the interpolation, with our own scripts for the force constants and sums", "known_error": "In our tests of r²SCAN on magnetic insulators, mostly with a U, the highest optical frequency at Γ, without any longitudinal shift, was typically 1% from the measured one and at worst 35% (17 crystals), and the entropy, which lacks the spins' part, up to 22% too low (4)."}, "notes": ["The force constants are from frozen waves at 6 distinct wavevectors, on a superlattice that is at least 10 Å across.", "The LO–TO splitting is from Born charges and ε∞ found by perturbation theory with PBEsol+U, on the crystal as relaxed in PBEsol+U, with a U of 3.9 eV on Mn, so the longitudinal modes and the highest frequency are less sure than the rest.", "The optical frequencies at Γ are without the shift of the longitudinal modes.", "The sums over the modes are given whether or not the crystal survives to each temperature, and leave out anharmonicity, thermal expansion and the spins' part.", "An instability between the calculated wavevectors could be missed, as could a weak one to a uniform strain.", "The Debye temperature is that of a Debye spectrum with the same mean frequency, and can lie far from the usual one, which rests on the sound waves.", "The dispersion's lines are in the reciprocal axes of the conventional cell, and run from Γ up to the wave that doubles the primitive cell. A point with * is interpolated, which is least sure for the lowest branches, and can make a real mode imaginary. At ζ = 0 the longitudinal modes have their shift for that direction.", "Wavevectors q are in the reciprocal axes of the conventional cell.", "The remaining notes are on the crystal's structure and ground state.", "In our tests on oxides of divalent Mn or Ni, the gap in r²SCAN with a U was mostly too narrow, by up to 1.8 eV.", "r²SCAN+U can choose the wrong magnetic order, or give one to a crystal that really has none."], "values": {"has_imaginary_modes": false, "highest_frequency_cm-1": 887, "optical_frequencies_at_gamma_cm-1": [83, 88, 117, 132, 136, 137, 141, 144, 145, 162, 179, 187, 191, 194, 213, 221, 225, 234, 241, 247, 248, 259, 268, 280, 280, 282, 294, 296, 298, 318, 321, 345, 347, 353, 370, 372, 386, 405, 416, 425, 428, 481, 488, 503, 530, 694, 696, 739, 744, 764, 794, 796, 803, 824, 827, 829, 836], "highest_longitudinal_frequency_at_gamma_cm-1": 866, "frequencies_at_zone_boundary_cm-1": {"q = (1/2, 1/2, 0)": [59, 71, 75, 79, 107, 120, 121, 136, 141, 142, 157, 160, 162, 174, 186, 199, 201, 210, 219, 224, 225, 232, 245, 250, 266, 269, 277, 277, 286, 287, 295, 303, 328, 330, 338, 358, 362, 363, 384, 388, 407, 421, 431, 436, 480, 499, 507, 534, 695, 696, 748, 748, 784, 793, 800, 812, 825, 827, 831, 874], "q = (1, 0, 0)": [79, 84, 85, 88, 94, 122, 122, 140, 146, 149, 154, 163, 177, 180, 196, 198, 203, 213, 215, 216, 219, 221, 248, 251, 255, 267, 270, 279, 288, 298, 300, 312, 324, 326, 328, 345, 363, 375, 376, 390, 393, 412, 427, 450, 493, 494, 500, 537, 695, 696, 752, 764, 776, 781, 800, 812, 818, 824, 829, 887], "q = (0, 0, 1/2)": [83, 83, 94, 94, 110, 110, 122, 122, 154, 154, 162, 162, 172, 172, 188, 188, 205, 205, 217, 217, 232, 232, 237, 237, 261, 261, 274, 274, 285, 285, 318, 318, 327, 327, 333, 333, 359, 359, 388, 388, 419, 419, 457, 457, 489, 489, 517, 517, 729, 729, 746, 746, 791, 791, 799, 799, 826, 826, 833, 833], "q = (1/2, 1/2, 1/2)": [90, 96, 101, 115, 119, 124, 128, 133, 150, 151, 161, 161, 172, 177, 193, 195, 202, 206, 216, 216, 228, 229, 236, 243, 246, 267, 274, 276, 288, 289, 300, 315, 327, 331, 340, 341, 353, 361, 375, 376, 417, 433, 435, 451, 484, 501, 519, 520, 726, 731, 748, 750, 779, 781, 799, 806, 821, 828, 836, 842], "q = (1, 0, 1/2)": [106, 106, 121, 121, 132, 132, 138, 138, 157, 157, 163, 163, 168, 168, 178, 178, 200, 200, 215, 215, 233, 233, 242, 242, 257, 257, 275, 275, 293, 293, 299, 299, 324, 324, 342, 342, 364, 364, 377, 377, 410, 410, 444, 444, 487, 487, 525, 525, 733, 733, 741, 741, 780, 780, 809, 809, 820, 820, 843, 843]}, "dispersion_cm-1": {"(ζ, 0, 0)": {"ζ = 0": [0, 0, 0, 83, 88, 120, 132, 137, 137, 141, 144, 145, 162, 179, 187, 192, 194, 221, 223, 234, 241, 247, 248, 254, 259, 268, 280, 280, 282, 296, 298, 317, 318, 335, 345, 347, 353, 370, 380, 386, 405, 416, 425, 428, 481, 503, 510, 530, 695, 696, 739, 744, 794, 796, 803, 811, 827, 829, 836, 862], "ζ = 1/2*": [49, 56, 81, 99, 105, 111, 112, 126, 142, 150, 152, 155, 167, 173, 180, 195, 209, 213, 215, 230, 235, 248, 249, 252, 259, 260, 271, 277, 285, 300, 305, 311, 324, 329, 331, 356, 358, 368, 378, 391, 402, 408, 418, 445, 487, 501, 504, 532, 695, 697, 747, 748, 786, 791, 805, 814, 815, 828, 831, 877], "ζ = 1": [79, 84, 85, 88, 94, 122, 122, 140, 146, 149, 154, 163, 177, 180, 196, 198, 203, 213, 215, 216, 219, 221, 248, 251, 255, 267, 270, 279, 288, 298, 300, 312, 324, 326, 328, 345, 363, 375, 376, 390, 393, 412, 427, 450, 493, 494, 500, 537, 695, 696, 752, 764, 776, 781, 800, 812, 818, 824, 829, 887]}, "(0, ζ, 0)": {"ζ = 0": [0, 0, 0, 83, 88, 117, 132, 136, 137, 141, 144, 149, 162, 187, 191, 194, 195, 213, 221, 225, 234, 241, 247, 248, 259, 268, 280, 282, 282, 294, 296, 303, 318, 321, 347, 353, 370, 372, 381, 405, 416, 424, 428, 439, 488, 495, 503, 530, 694, 696, 739, 764, 765, 794, 796, 820, 824, 827, 829, 866], "ζ = 1/2*": [55, 67, 78, 94, 95, 117, 123, 129, 133, 147, 153, 156, 164, 182, 188, 195, 206, 212, 221, 222, 227, 235, 239, 257, 261, 264, 274, 282, 283, 286, 298, 300, 330, 331, 334, 356, 358, 367, 377, 400, 415, 419, 429, 437, 486, 498, 504, 536, 694, 696, 745, 765, 767, 792, 797, 817, 819, 826, 830, 877], "ζ = 1": [79, 84, 85, 88, 94, 122, 122, 140, 146, 149, 154, 163, 177, 180, 196, 198, 203, 213, 215, 216, 219, 221, 248, 251, 255, 267, 270, 279, 288, 298, 300, 312, 324, 326, 328, 345, 363, 375, 376, 390, 393, 412, 427, 450, 493, 494, 500, 537, 695, 696, 752, 764, 776, 781, 800, 812, 818, 824, 829, 887]}, "(0, 0, ζ)": {"ζ = 0": [0, 0, 0, 83, 88, 117, 132, 137, 138, 141, 144, 145, 162, 179, 187, 193, 194, 213, 221, 225, 234, 241, 247, 248, 259, 268, 280, 280, 282, 296, 297, 298, 318, 345, 347, 347, 370, 371, 386, 405, 416, 425, 428, 455, 481, 490, 503, 530, 696, 738, 739, 744, 791, 794, 796, 803, 827, 829, 836, 837], "ζ = 1/4*": [47, 47, 92, 98, 118, 120, 124, 134, 136, 145, 147, 152, 158, 168, 173, 190, 190, 209, 218, 230, 238, 241, 244, 253, 253, 265, 279, 282, 292, 293, 294, 315, 318, 328, 340, 352, 353, 372, 385, 394, 418, 419, 445, 458, 486, 488, 510, 525, 710, 736, 740, 748, 792, 792, 797, 802, 826, 828, 833, 836], "ζ = 1/2": [83, 83, 94, 94, 110, 110, 122, 122, 154, 154, 162, 162, 172, 172, 188, 188, 205, 205, 217, 217, 232, 232, 237, 237, 261, 261, 274, 274, 285, 285, 318, 318, 327, 327, 333, 333, 359, 359, 388, 388, 419, 419, 457, 457, 489, 489, 517, 517, 729, 729, 746, 746, 791, 791, 799, 799, 826, 826, 833, 833]}}, "density_of_states": {"bin_width_cm-1": 50, "percent_of_modes": [0, 5, 11, 12, 12, 11, 9, 7, 6, 3, 4, 0, 0, 1, 5, 6, 8, 1]}, "mean_frequency_cm-1": 370, "mean_frequency_by_element_cm-1": {"Ca": 205, "Mn": 198, "Ge": 294, "O": 452}, "debye_temperature_of_the_mean_frequency_K": 711, "widest_gap_cm-1": 157, "branch_groups": [{"branches": 44, "range_cm-1": [0, 460], "kinetic_energy_percent": {"O": 51, "Ge": 22, "Ca": 14, "Mn": 14}}, {"branches": 4, "range_cm-1": [480, 537], "kinetic_energy_percent": {"O": 77, "Ge": 22}}, {"branches": 12, "range_cm-1": [694, 887], "kinetic_energy_percent": {"O": 88, "Ge": 12}}], "zero_point_energy_meV_per_atom": 68.9, "vibrational_free_energy_meV_per_atom": {"50 K": 69, "100 K": 67, "200 K": 58, "298 K": 42, "600 K": -44, "1000 K": -213}, "vibrational_entropy_J_per_K_mol_atoms": {"50 K": 1.0, "100 K": 4.6, "200 K": 12.6, "298 K": 19.4, "600 K": 34.2, "1000 K": 46.3}, "isochoric_heat_capacity_J_per_K_mol_atoms": {"50 K": 2.6, "100 K": 8.1, "200 K": 15.2, "298 K": 18.8, "600 K": 22.9, "1000 K": 24.2}, "isochoric_specific_heat_at_298_K_J_per_g_K": 0.559, "mean_on_site_force_constant_N_per_m": {"Ca": 116, "Mn": 148, "Ge": 571, "O": 246}, "rms_displacement_along_one_axis_at_298_K_Å": {"Ca": 0.089, "Mn": 0.08, "Ge": 0.07, "O": 0.09}, "rms_displacement_along_one_axis_at_0_K_Å": {"Ca": 0.049, "Mn": 0.043, "Ge": 0.036, "O": 0.058}, "rms_displacement_by_axis_at_298_K_Å": {"Ca": {"a": 0.097, "b": 0.085, "c": 0.086}, "Mn": {"a": 0.081, "b": 0.082, "c": 0.078}, "Ge": {"a": 0.066, "b": 0.075, "c": 0.069}, "O": {"a": 0.087, "b": 0.095, "c": 0.088}}}, "structure": {"cell": {"a": 10.294, "b": 9.108, "c": 5.464, "beta": 104.14}, "sites": [["Ca", "4e", 0, 0.1938, 0.25], ["Mn", "4e", 0, 0.5909, 0.25], ["Ge", "8f", 0.2139, 0.0981, 0.7667], ["O", "8f", 0.1134, 0.4033, 0.1426], ["O", "8f", 0.1338, 0.2569, 0.6476], ["O", "8f", 0.1432, 0.0325, 0.0172]], "relaxed_in": "r²SCAN+U (U = 1.7 eV on Mn)", "starting_structure": "a calculated one from the Materials Project"}, "ground_state": {"method": "r²SCAN+U", "program": "dft", "energy_above_hull_meV_per_atom": 0, "magnetic_order": "antiferromagnetic"}, "notes_on_the_results": {"notes": ["The zone's boundary is listed only where a wave doubles the cell. The softest mode there has 51% of its kinetic energy on Ge, 24% on O and 15% on Mn. O moves furthest.", "The forces are those of its calculated antiferromagnetic order at 0 K."]}, "run_times": {"this_property": ["r²SCAN+U single point, 139 runs (spin-polarised): from 15 s (20 atoms, 96 k-points) to 1.7 min (40 atoms, 48 k-points) on 16 vCPUs, summing to 2.0 h.", "PBEsol+U single point, 2 runs (20 atoms, spin-polarised): 15 s (40 k-points) and 1.8 min (144 k-points) on 4 vCPUs (Intel Xeon).", "PBEsol+U relaxation (20 atoms, 40 k-points, spin-polarised, 6 steps): 26 s on 4 vCPUs (Intel Xeon 6975P-C).", "PBEsol+U single point with band energies (20 atoms, 144 k-points, bands at 87 k-points, spin-polarised): 41 s on 16 vCPUs (AMD EPYC).", "PBEsol+U single point with band energies (20 atoms, 144 k-points, bands at 15 k-points, spin-polarised): 68 s on 4 vCPUs (Intel Xeon 6975P-C).", "PBEsol+U DFPT permittivity and Born charges with their ground state (20 atoms, 60 k-points, further k-points of its own for the field's response, spin-polarised): 66 s on 16 vCPUs (AMD EPYC).", "phonopy, phonon spectrum and thermal properties from given force constants (20 atoms): 6 s on 4 vCPUs (AMD EPYC).", "phonopy, phonon density of states from given force constants (20 atoms): 4 s on 4 vCPUs (AMD EPYC).", "phonopy, phonon dispersion from given force constants (20 atoms): 2 s on 4 vCPUs (AMD EPYC).", "Together these used 33 vCPU-hours."]}}